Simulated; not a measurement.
{"formula": "Ba2InGaS5", "space_group": "Cmc2_1", "property": "Seebeck coefficient against doping and temperature", "of": {"carriers": "electrons"}, "method": {"name": "Boltzmann equation at a constant relaxation time, on r²SCAN's bands with spin–orbit coupling and without rVV10", "program": "The DFT code and BoltzTraP2 26.3.1", "known_error": "In our only tests with gaps over 1 eV in r²SCAN, on three oxides and TiCoSb, whose gaps reach 2.2 eV, it fell short of all 14 measured coefficients, typically by a third. Our checks add no k-points between the lines that a note describes, so a value can occasionally be off by several times what they show, above all where many bands cross near an edge, as in a supercell."}, "notes": ["Each mass is that of one parabolic band with as many electrons and the same conductivity or Seebeck coefficient.", "While one sign of carrier conducts, the coefficient depends on how the relaxation time changes with energy, and not on its length. The second set of values has scattering in proportion to the density of states, which in doped crystals missed measurements by more, nearly always falling short, and sometimes had the wrong sign.", "The highest power factor is sought among the dopings of 10¹⁷ to 10²¹ per cm³ that give the coefficient the carriers' own sign, and leave the Fermi level within 0.5 eV of the gap.", "Doping only moves the Fermi level in the static crystal's bands, which is crude at 10²¹ per cm³. Phonon drag and polarons are left out, and whether the crystal can be so doped or so heated isn't calculated.", "The remaining notes are on the crystal's structure and ground state.", "The gap in r²SCAN+rVV10 is typically 20 to 30% too narrow, by our tests."], "caution": "Some of these results are doubtful; see the notes after them.", "values": {"net_doping_per_cm3": [1e+18, 1e+19, 1e+20, 1e+21], "seebeck_coefficient_microvolt_per_K": {"300 K": [-516, -319, -131, -25], "600 K": [-587, -389, -195, -46], "900 K": [-629, -431, -235, -66]}, "seebeck_coefficient_with_scattering_by_density_of_states_microvolt_per_K": {"300 K": [-477, -284, -116, -31], "600 K": [-560, -362, -170, -38], "900 K": [-600, -402, -206, -45]}, "seebeck_coefficient_by_axis_microvolt_per_K": {"a": {"300 K": [-517, -320, -133, -27], "600 K": [-590, -392, -198, -47], "900 K": [-632, -434, -238, -65]}, "b": {"300 K": [-438, -241, -57, -67], "600 K": [-535, -338, -168, -154], "900 K": [-678, -483, -318, -212]}, "c": {"300 K": [-514, -317, -127, 28], "600 K": [-572, -373, -174, 9], "900 K": [-600, -402, -202, null]}}, "conductivity_over_relaxation_time_1e18_per_ohm_m_s": {"300 K": [0.051, 0.51, 4.9, 36], "600 K": [0.048, 0.47, 4.6, 35], "900 K": [0.044, 0.44, 4.3, 34]}, "conductivity_over_relaxation_time_by_axis_1e18_per_ohm_m_s": {"a": {"300 K": [0.13, 1.3, 13, 100], "600 K": [0.12, 1.2, 12, 98], "900 K": [0.12, 1.2, 11, 93]}, "b": {"300 K": [0.0025, 0.023, 0.13, 1.4], "600 K": [0.0013, 0.013, 0.097, 1.7], "900 K": [0.0012, 0.012, 0.11, 2.3]}, "c": {"300 K": [0.021, 0.21, 2.0, 6.0], "600 K": [0.019, 0.19, 1.8, 6.1], "900 K": [0.016, 0.16, 1.5, 6.3]}}, "undoped_seebeck_coefficient_microvolt_per_K": {"900 K": -836}, "undoped_seebeck_coefficient_with_scattering_by_density_of_states_microvolt_per_K": {"900 K": -1061}, "undoped_seebeck_coefficient_by_axis_microvolt_per_K": {"a": {"900 K": -947}, "b": {"900 K": 778}, "c": {"900 K": -554}}, "undoped_conductivity_over_relaxation_time_1e18_per_ohm_m_s": {"900 K": 3.2e-05}, "undoped_conductivity_over_relaxation_time_by_axis_1e18_per_ohm_m_s": {"a": {"900 K": 7.9e-05}, "b": {"900 K": 3.2e-06}, "c": {"900 K": 1.3e-05}}, "undoped_carriers_of_each_sign_per_cm3": {"900 K": 590000000000000.0}, "fermi_level_above_the_conduction_band_bottom_eV": {"300 K": [-0.09, -0.03, 0.05, 0.32], "600 K": [-0.23, -0.11, 0.02, 0.32], "900 K": [-0.4, -0.22, -0.02, 0.31]}, "conductivity_mass_in_electron_masses": {"300 K": [0.55, 0.55, 0.57, 0.77], "600 K": [0.59, 0.59, 0.61, 0.8], "900 K": [0.64, 0.64, 0.65, 0.83]}, "seebeck_mass_in_electron_masses": {"300 K": [1.2, 1.2, 1.1, 0.83], "600 K": [1.0, 1.0, 0.99, 0.76], "900 K": [0.95, 0.95, 0.93, 0.76]}, "highest_power_factor_over_relaxation_time_1e10_W_per_m_K2_s": {"300 K": 8.8, "600 K": 18, "900 K": 27}, "doping_at_that_power_factor_per_cm3": {"300 K": 7e+19, "600 K": 1e+20, "900 K": 2e+20}, "seebeck_coefficient_at_that_power_factor_microvolt_per_K": {"300 K": -161, "600 K": -167, "900 K": -166}, "gap_of_these_bands_eV": 2.02}, "structure": {"cell": {"a": 3.963, "b": 18.193, "c": 12.611}, "sites": [["Ba", "4a", 0, 0.1166, 0], ["Ba", "4a", 0, 0.1289, 0.3721], ["In", "4a", 0, 0.215, 0.659], ["Ga", "4a", 0, 0.4383, 0.2477], ["S", "4a", 0, 0.052, 0.6467], ["S", "4a", 0, 0.2899, 0.0249], ["S", "4a", 0, 0.3157, 0.3016], ["S", "4a", 0, 0.3512, 0.6839], ["S", "4a", 0, 0.4989, 0.4009]], "relaxed_in": "r²SCAN+rVV10", "starting_structure": "a calculated one from the Alexandria database"}, "ground_state": {"method": "r²SCAN+rVV10", "program": "dft", "energy_above_hull_meV_per_atom": 29, "magnetic_order": "none"}, "notes_on_the_results": {"notes": ["The bands have a gap of 2.02 eV, against a gap of 2.04 eV without spin–orbit coupling.", "The sums count the calculated bands' states within 1.2 eV of the band edges, with BoltzTraP2's limit on the Fermi function's argument (fd._FD_XMAX) set to 60. For the second set, our script finds the mean squared velocity at each energy in bins of 0.005 meV, on up to eight randomly shifted k-meshes.", "BoltzTraP2 interpolated the bands from 432 k-points that symmetry leaves distinct, and misses further points near the edges by about 1 meV. The crystal's lattice planes lie up to 12.6 Å apart, so each k-point near a band edge was put on a line of 16 across the zone, at right angles to those planes. As a check, the sums were repeated with lines of half as many, and with a Fourier series that is smoother from one line to the next, each time with other random shifts. That changes the given tables of Seebeck coefficients and conductivities by 4% or less, with a coefficient's size taken as at least 86 μV/K and at most 500. Any that it changes by over 5%, or doesn't give, is null, as is an axis's coefficient wherever its conductivity is. So is any mass or power factor that rests on one, or itself changes by over 10%, or whose best doping isn't settled.", "The undoped values hang on the gap, and the coefficient above all on the assumption that electrons and holes have the same relaxation time. At 900 K they hold only for a perfect crystal, since a real one's defects can outnumber so few carriers. At 300 and 600 K so few carriers cross the gap that they aren't given.", "The values without an axis are for grains of all orientations side by side. It can conduct under 5% as well along b as it does at best, so the coefficient there is of little use."]}, "run_times": {"this_property": ["r²SCAN single point, 2 runs (18 atoms): 15 s (20 k-points) and 39 s (80 k-points) on 4 vCPUs (AMD EPYC).", "r²SCAN single point with band energies (18 atoms, 20 k-points, bands at 48 k-points): 24 s on 16 vCPUs (AMD EPYC).", "r²SCAN single point with band energies (18 atoms, 20 k-points, bands at 8 k-points): 23 s on 4 vCPUs (AMD EPYC).", "r²SCAN+SOC single point with band energies, 3 runs (18 atoms, 20 k-points): from 48 s (bands at 26 k-points) to 97 s (bands at 92 k-points) on 16 vCPUs (Intel Xeon), summing to 3.4 min.", "r²SCAN+SOC single point with band energies, 2 runs (18 atoms, 20 k-points, bands at 150 k-points): 3.0 to 11 min each on 16 vCPUs (Intel Xeon).", "BoltzTraP2, band interpolation and Boltzmann transport, 3 runs (18 atoms, 36 bands): from 21 s (224 irreducible k-points) to 24 s (432 irreducible k-points) on 4 vCPUs, summing to 67 s.", "Together these used 4.8 vCPU-hours."]}}